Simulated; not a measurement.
{"formula": "C13H17N3O", "space_group": "Cc", "property": "relaxed structure and formation energy", "method": {"name": "r²SCAN+rVV10", "program": "dft", "known_error": "On molecular and organic crystals with hydrogen in our tests, none with a Hubbard U, it put 14 formation energies 0.1 eV per atom below their measured enthalpies, and made volumes 5% too small, on average. Its competing phases and elements may have used any of our builds. Put on one zero, their energies agreed within 0.13 meV per atom in nine of ten, but about one magnetic run in fifty ended in another state."}, "notes": ["The hull is built from a list of measured and predicted phases of these elements, in the same method. Most of those were relaxed by a learned potential and then loosely by DFT, which in a few left the potential's cell as it was.", "The formation energy leaves out zero-point energy, which matters with so much hydrogen.", "The cohesive energy is relative to free atoms, and not to free molecules.", "An organic compound can lie far above the hull and still keep, since its bonds change only over high barriers.", "The groups are judged by their atoms' distances, and leave out bonds to metals.", "A label such as C1 counts that element's sites, in the structure's order.", "The formation energy is relative to graphite, H₂ molecules, O₂ molecules and N₂ molecules.", "Our list of phases has no other structure of this formula, so none was compared.", "In a crystal of molecules, the gap in r²SCAN+rVV10 was typically 35 to 45% narrower than by G₀W₀ in our tests."], "structure": {"cell": {"a": 15.325, "b": 9.556, "c": 7.873, "beta": 97.79}, "sites": [["C", "4a", 0, 0.0615, 0], ["C", "4a", 0.0513, 0.1967, 0.0447], ["C", "4a", 0.0612, 0.2968, 0.8915], ["C", "4a", 0.0968, 0.4256, 0.9959], ["C", "4a", 0.1165, 0.2467, 0.7705], ["C", "4a", 0.1435, 0.1598, 0.1358], ["C", "4a", 0.1924, 0.4061, 0.0741], ["C", "4a", 0.1986, 0.2859, 0.2032], ["C", "4a", 0.3646, 0.3319, 0.5803], ["C", "4a", 0.3747, 0.1, 0.7372], ["C", "4a", 0.3869, 0.1625, 0.9067], ["C", "4a", 0.402, 0.4178, 0.445], ["C", "4a", 0.4109, 0.8081, 0.1028], ["H", "4a", -0.0031, 0.3187, 0.8177], ["H", "4a", 0.0091, -0.0056, 0.1136], ["H", "4a", 0.0314, 0.0058, 0.9031], ["H", "4a", 0.085, 0.4773, 0.4238], ["H", "4a", 0.1361, 0.0887, 0.2415], ["H", "4a", 0.1767, 0.1004, 0.0441], ["H", "4a", 0.1751, 0.3222, 0.3207], ["H", "4a", 0.2163, 0.5033, 0.1371], ["H", "4a", 0.2327, 0.3858, 0.972], ["H", "4a", 0.267, 0.2538, 0.2371], ["H", "4a", 0.2942, 0.3123, 0.5469], ["H", "4a", 0.3041, 0.0834, 0.6988], ["H", "4a", 0.3735, 0.3883, 0.7023], ["H", "4a", 0.37, 0.4801, 0.9329], ["H", "4a", 0.3897, 0.366, 0.32], ["H", "4a", 0.3984, 0.1338, 0.4813], ["H", "4a", 0.4073, -0.0017, 0.7428], ["O", "4a", 0.0424, 0.4298, 0.1316], ["N", "4a", 0.006, 0.7102, 0.6545], ["N", "4a", 0.1599, 0.2058, 0.672], ["N", "4a", 0.3958, 0.212, 0.0418]], "relaxed_in": "r²SCAN+rVV10", "before_relaxation": {"source": "a measured one from the Crystallography Open Database", "space_group": "Cc", "cell": {"a": 15.582, "b": 9.951, "c": 7.919, "beta": 97.13}, "sites": [["C", "4a", 0, 0.0703, 0], ["C", "4a", 0.0494, 0.2015, 0.0402], ["C", "4a", 0.059, 0.2937, 0.8858], ["C", "4a", 0.0928, 0.4205, 0.9833], ["C", "4a", 0.1154, 0.2423, 0.7659], ["C", "4a", 0.1403, 0.1687, 0.1317], ["C", "4a", 0.1866, 0.4044, 0.0607], ["C", "4a", 0.1935, 0.2924, 0.1928], ["C", "4a", 0.3663, 0.3291, 0.5822], ["C", "4a", 0.3749, 0.1034, 0.7329], ["C", "4a", 0.3865, 0.1639, 0.9031], ["C", "4a", 0.4034, 0.4124, 0.4481], ["C", "4a", 0.4101, 0.8075, 0.0998], ["H", "4a", 0.0004, 0.3126, 0.8234], ["H", "4a", 0.0088, 0.0116, 0.1017], ["H", "4a", 0.025, 0.0238, 0.907], ["H", "4a", 0.0851, 0.498, 0.4091], ["H", "4a", 0.134, 0.1107, 0.2309], ["H", "4a", 0.1723, 0.1169, 0.0531], ["H", "4a", 0.1734, 0.3265, 0.2986], ["H", "4a", 0.2078, 0.4897, 0.115], ["H", "4a", 0.2229, 0.3825, 0.9703], ["H", "4a", 0.2549, 0.266, 0.2199], ["H", "4a", 0.3033, 0.3171, 0.5498], ["H", "4a", 0.3125, 0.0871, 0.6981], ["H", "4a", 0.375, 0.3767, 0.6928], ["H", "4a", 0.3748, 0.4986, 0.9376], ["H", "4a", 0.393, 0.3667, 0.3363], ["H", "4a", 0.4006, 0.1459, 0.4872], ["H", "4a", 0.4048, 0.0154, 0.7371], ["O", "4a", 0.039, 0.4272, 0.1194], ["N", "4a", 0.0043, 0.7085, 0.6494], ["N", "4a", 0.1586, 0.2007, 0.6711], ["N", "4a", 0.3947, 0.2104, 0.0365]]}}, "values": {"formation_energy_eV_per_atom": -0.054, "energy_above_hull_meV_per_atom": 228, "cohesive_energy_eV_per_atom": 4.68, "band_gap_eV": 4.52, "gap_is_direct": false, "least_direct_gap_eV": 4.54, "density_g_per_cm3": 1.34, "volume_Å3_per_atom": 8.4, "magnetic_order": "none", "covalent_groups_of_non_metals_per_formula_unit": {"C13H17N3O": 1}, "dimensions_of_bonding": 0, "is_polar": true, "nearest_neighbours_Å": {"C–H": 1.09, "C–N": 1.16, "C–O": 1.44}, "neighbours": {"C1, C6, C7, C8, C9, C10 and C12": "2 H at 1.09 to 1.10 Å (105 to 108° apart) and 2 C at 1.45 to 1.54 Å (C–C–C 109 to 114°)", "C2": "1 N at 1.48 Å and 3 C (1 at 1.53, 1 at 1.54 and 1 at 1.56 Å)", "C3": "1 H at 1.09 Å and 3 C (1 at 1.44, 1 at 1.54 and 1 at 1.56 Å)", "C4": "1 H at 1.09 Å, 1 O at 1.44 Å and 2 C at 1.52 and 1.54 Å", "C5 and C11": "1 N at 1.16 Å and 1 C at 1.44 to 1.45 Å (N–C–C 179°)", "C13": "1 H at 1.10 Å, 1 N at 1.47 Å and 2 C at 1.51 and 1.54 Å", "H1, H2, H3, H4, H5, H6, H7, H8, H9, H10, H11, H12, H13, H14, H15, H16 and H17": "1 C at 1.09 to 1.10 Å", "O": "1 C at 1.44 Å and 1 N at 1.47 Å (C–O–N 109°)", "N1": "2 C at 1.47 and 1.48 Å and 1 O at 1.47 Å", "N2 and N3": "1 C at 1.16 Å"}, "lowest_mixture_of_other_formulas": [{"formula": "C", "share_of_atoms": 0.338}, {"formula": "NH3", "space_group": "P2_13", "share_of_atoms": 0.235, "formation_energy_eV_per_atom": -0.365, "structure_is_from": "the Materials Project"}, {"formula": "CH4", "space_group": "I-43m", "share_of_atoms": 0.221, "formation_energy_eV_per_atom": -0.258, "structure_is_from": "the Materials Project"}, {"formula": "NH3·H2O", "space_group": "Pbca", "share_of_atoms": 0.206, "formation_energy_eV_per_atom": -0.675}], "energy_above_that_mixture_meV_per_atom": 228}, "measured": ["Measured at 180 K: a = 15.582 Å, b = 9.951 Å, c = 7.919 Å and β = 97.13° (Horsley et al., Organic & biomolecular chemistry, 2004; COD 7150375). The relaxed volume is 6.2% smaller. In the measured cell, the relaxed fractional coordinates put every atom but H within 0.10 Å of its measured place, and every H within 0.23 Å. A measured place of H is often rough, above all where it was found with X-rays, which hardly see H and put it too near the atom that it is bonded to."], "notes_on_the_results": {"notes": ["DFT reaches this structure both by itself and after a learned potential has taken the relaxation's first steps. No distortion of lower symmetry was looked for, except any that an order of spins or orbitals brings, so the crystal may be unstable against one.", "Its volume ends 6% smaller than in the measured structure from which it began. The calculation leaves out thermal and zero-point expansion.", "The strongest bonds, judged by their lengths, form separate C₁₃H₁₇ON₃ groups, and the shortest contact between those is H–H at 2.02 Å. Between atoms other than H it is C–O at 3.19 Å.", "No moments survive from a start with parallel spins.", "The band gap is indirect, from the zone-boundary point k = (0.5, 0.5, 0) to the zone-boundary point k = (1, 0, 0). The least direct gap lies at the zone-boundary point k = (1, 0, 0). Here k is in the reciprocal axes of the conventional cell."]}, "run_times": {"relaxation_and_ground_state": ["The learned potential PET-MAD, first guess at the structure, which DFT may not use (68 atoms): 53 s on 4 vCPUs (Intel Xeon).", "r²SCAN+rVV10 single point, 2 runs (68 atoms, 18 k-points, spin-polarised): 19 to 20 s each on 16 vCPUs (AMD EPYC).", "r²SCAN+rVV10 relaxation, 4 runs (68 atoms): from 15 s (24 k-points, 2 steps) to 40 s (18 k-points, 13 steps) on 16 vCPUs (AMD EPYC), summing to 1.7 min.", "r²SCAN+rVV10 single point with band energies, 2 runs (68 atoms, 24 k-points): 25 s (bands at 35 k-points) and 48 s (bands at 69 k-points) on 16 vCPUs.", "Together these used 60 vCPU-minutes."]}}